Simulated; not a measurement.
{"formula": "MnSb4Se7", "space_group": "Cm", "property": "magnetic ground state among collinear orders", "method": {"name": "r²SCAN+rVV10", "program": "dft", "known_error": "On insulators without a U in our tests, it told rightly whether a magnet has a net moment or is an antiferromagnet in 124 of 135, missed measured ordered moments by 0.4 μB on average, and gave an order to 9 of 22 that really have none. Its competing phases and elements may have used any of our builds. Put on one zero, their energies agreed within 0.13 meV per atom in nine of ten, but about one magnetic run in fifty ended in another state."}, "notes": ["The moments are spins alone, and a site's is that within a sphere whose radius is about 0.4 of its atom's shortest bond.", "The values with spin–orbit coupling rest on a further run, with no atom moved and the spins started along c. All the others leave it out.", "Without a U, the gap in r²SCAN+rVV10 of a compound with moments on an open d shell can be several times too narrow.", "With spin–orbit coupling a gap in r²SCAN+rVV10 is usually too narrow, so it needn't be nearer the real one than the gap without."], "caution": "Some of these results are doubtful; see the notes after them.", "values": {"magnetic_order": "antiferromagnetic", "kind_of_order_is_decided_in_this_method": true, "net_moment_μB_per_formula_unit": 0.0, "site_moments_μB": {"Mn": [4.32, -4.32]}, "with_spin_orbit": {"sizes_of_spin_moments_μB": {"Mn": 4.32}}, "without_it_on_the_same_k_points": {"sizes_of_spin_moments_μB": {"Mn": 4.32}}, "list_of_orders": [{"order": "the ground state's order (spins opposed in none of the Mn–Mn pairs at 4.00 Å, all at 6.93 Å and none at 12.53 Å)", "energy_meV_per_magnetic_atom": -13.2}, {"order": "spins opposed in none of the Mn–Mn pairs at 4.00 Å, all at 6.93 Å and all at 12.53 Å", "energy_meV_per_magnetic_atom": -12.2}, {"order": "spins opposed in all of the Mn–Mn pairs at 4.00 Å, half at 6.93 Å and none at 12.53 Å", "energy_meV_per_magnetic_atom": -11.7}, {"order": "spins opposed in all of the Mn–Mn pairs at 4.00 Å, half at 6.93 Å and all at 12.53 Å", "energy_meV_per_magnetic_atom": -11.6}, {"order": "parallel spins", "energy_meV_per_magnetic_atom": 0}]}, "structure": {"cell": {"a": 13.279, "b": 4.002, "c": 12.517, "beta": 103.85}, "sites": [["Mn", "2a", 0, 0, 0], ["Sb", "2a", 0.1147, 0, 0.4419], ["Sb", "2a", 0.2627, 0, 0.8632], ["Sb", "2a", 0.4195, 0, 0.5733], ["Sb", "2a", 0.7468, 0, 0.1614], ["Se", "2a", 0.0771, 0, 0.6413], ["Se", "2a", 0.1196, 0, 0.1985], ["Se", "2a", 0.3836, 0, 0.0632], ["Se", "2a", 0.4634, 0, 0.3776], ["Se", "2a", 0.6294, 0, 0.9592], ["Se", "2a", 0.7768, 0, 0.4673], ["Se", "2a", 0.8795, 0, 0.803]], "relaxed_in": "r²SCAN+rVV10", "starting_structure": "a calculated one from the Alexandria database"}, "ground_state": {"method": "r²SCAN+rVV10", "program": "dft", "energy_above_hull_meV_per_atom": 21}, "notes_on_the_results": {"notes": ["By their coarse meshes of k-points, the list's energies can be several meV off.", "Spins are parallel out to 4.00 Å, and opposed in all of the Mn–Mn pairs at 6.93 Å and in none at 8.00 Å. The spins form alternating (100) layers, 6.4 Å apart.", "This is the lowest state found from six collinear starts. The list's distances and energies, per Mn, are from rougher runs with fewer k-points, on the structure relaxed from parallel spins. With the two compared states relaxed and with the full k-points, this state lies 14.2 meV per Mn below parallel spins. The list leaves out further states, from −0.4 up.", "By our own fit to the orders' energies, the Mn–Mn pairs at 4.00 Å favour opposed spins, yet this order has them parallel. So a non-collinear order, which this search leaves out, may be lower.", "The ground state's band edges weren't searched for again with spin–orbit coupling, so its gap with that may be too wide."]}}